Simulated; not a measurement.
{"material": "amorphous SiO₂/largely crystalline HfO₂ with an oxide layer of 75% Nd and 25% Sr", "family": "dipole layers between amorphous silica and largely crystalline hafnia", "design": {"dopant": "Nd", "codopant": "Sr", "share": 25}, "added_cations_1e14_per_cm2": {"Nd": 5.44, "Sr": 1.81}, "method": "Learned potentials made this structure. NEP89 quenched the two films, and PET-MAD relaxed them, and then, with every mass set to 25 u, melted the middle of the stack at 5000 K, held it at 3200 K for 4.5 ps, cooled it to 1400 K in 9 ps and then to 100 K, and relaxed it. r²SCAN in our DFT code at 500 eV (PAW, Γ point, dipole correction) then relaxed it for up to 12 steps, towards 0.12 eV/Å. Atoms tagged 0 stayed where the potentials put them, and those tagged 2 moved as one body. The undoped stacks' and crystalline oxides' values were calculated beforehand in our DFT code, with the same PAW files. A threshold shift is the vacuum step of a blank, which is the same stack with a layer of HfO₂, less this stack's. The learned potential is poor for open 4f shells, so it melted La in place of Nd, and only the DFT relaxation tells the two apart. There Nd is trivalent, with its 4f electrons held in the core, so their levels are left out of the gap.", "check_against_measurements": "This method missed its check: for six elements, differences between mean shifts were 0.32 V off, where 0.25 was allowed and predicting no change gives 0.44. That supports a large change's direction, and not its size. The other quantities are unchecked. No measured shift was compared for Nd. Measured with Sr alone, in other stacks: the most negative of five caps of unknown dose (Kirsch et al., Applied Physics Letters, 2008), whose shifts were 0.25 to 0.6 V in size (Sivasubramani et al., VLSI Symposium 2007).", "limits": "There is no silicon channel, gate metal or fixed charge, and the layer was put at the interface by hand. The potentials have no explicit long-range electrostatics. PET-MAD's energies favour large dipoles more than r²SCAN's do, so it probably exaggerates differences between layers. The slab's free faces can set its gap. The melt's height is fixed by an assumed volume for each oxide, which the added thickness mostly repeats.", "note": "This is one small glass. Its step scatters from glass to glass by 0.6 to 1.2 V, depending on the layer, so only the mean of many is a prediction. A state's shares are as our DFT code divides it among the atoms, and another division would give other shares.", "caution": "Some of these results are doubtful; see the notes after them.", "zero_of_the_shifts": "The blank only adds HfO₂ to HfO₂, which should shift nothing, yet its vacuum step lies 0.26 ± 0.05 V from that of the stack with no layer, for an unknown cause. So the zero of these shifts is unsure by about that much, and those from the blank were mostly more negative than the measured ones.", "threshold_shift_of_all_cells_V": {"mean": -0.916, "standard_error": 0.079, "cells": 127, "mean_from_the_stack_with_no_layer": -0.652}, "r2SCAN": {"vacuum_step_hafnia_less_silica_eV": -0.71, "slab_gap_eV": 4.118, "highest_filled_state_shares": {"O": 0.95, "Si": 0.04, "Hf": 0.01, "Sr": 0.01, "Nd": 0.0}, "lowest_empty_state_shares": {"O": 0.6, "Si": 0.36, "Hf": 0.01, "Sr": 0.02, "Nd": 0.02}, "threshold_shift_V": -0.908, "largest_force_left_eV_per_angstrom": 0.069, "dopants": {"Nd": {"effective_coordination_number": 5.42, "oxygen_bond_angstrom": 2.382, "share_of_its_oxygens_on_Si": 0.44, "share_of_its_oxygens_on_Hf": 0.56}, "Sr": {"effective_coordination_number": 5.29, "oxygen_bond_angstrom": 2.507, "share_of_its_oxygens_on_Si": 0.5, "share_of_its_oxygens_on_Hf": 0.4}}, "Si_O_Si_bridges": 43, "oxygens_on_one_Si": 10, "O_O_bonds": 0}, "structure_from_the_learned_potentials": {"cell_angstrom": [10.5, 10.5, 30.0], "elements": "O O O O O O Si Si O Si Si O Si Si O O O Si O O O O O Si O Si O O O O O O Si O O Si Si Si O Si O O O O Si O O O Si O O Si Si Si O Si O O O Si O Si O O O Si O O O Si O O O Hf O Hf O O Hf O O O O O Hf Hf O O O O O O Hf O Hf O O O O Hf O O O O O O Hf Hf Hf Hf O O Hf O O O Hf Hf O O O Hf O O O Hf Hf Hf O Hf O O O Hf Hf O O Hf O O O O O Hf O O O O Sr O Nd O Nd Nd Sr O O O O Nd O Nd Nd", "tags": "0100101101011100000011111000011001011101100101010000111000100011111111112112211222121222121121121111222111121211222221222121222221211211121121111111111111111111111", "positions_angstrom": [[6.141, 8.973, 7.756], [8.269, 3.52, 11.218], [9.391, 1.949, 9.516], [10.166, 5.298, 6.71], [0.972, 7.498, 10.202], [6.963, 2.756, 8.868], [8.367, 3.206, 9.635], [2.63, 6.156, 13.731], [1.742, 6.793, 5.938], [4.606, 9.201, 11.003], [8.683, 5.002, 7.316], [8.906, 0.33, 11.668], [6.88, 4.024, 11.895], [6.094, 0.498, 14.276], [5.403, 3.307, 6.911], [3.148, 7.397, 8.115], [1.824, 9.548, 8.439], [3.17, 6.574, 6.71], [3.683, 3.306, 8.888], [4.172, 9.455, 9.505], [6.174, 9.407, 14.041], [5.891, 2.836, 11.394], [9.886, 4.483, 14.425], [3.199, 3.834, 10.411], [5.278, 7.608, 10.836], [0.199, 6.823, 6.46], [8.494, 9.266, 7.032], [4.538, 7.1, 5.982], [6.724, 8.22, 5.461], [1.764, 4.7, 10.435], [4.987, 1.487, 13.445], [7.877, 6.436, 7.095], [0.592, 8.653, 9.026], [4.172, 5.031, 10.971], [10.077, 9.801, 9.509], [9.03, 0.417, 10.046], [3.073, 9.002, 13.761], [9.093, 0.739, 13.272], [7.638, 0.006, 9.27], [10.185, 5.903, 13.768], [5.872, 0.999, 15.824], [3.407, 5.007, 6.962], [8.854, 4.558, 8.889], [3.554, 9.086, 12.209], [5.357, 8.448, 6.399], [6.729, 4.388, 13.422], [4.016, 9.436, 6.741], [7.605, 1.154, 13.898], [8.147, 7.855, 6.25], [7.968, 3.675, 6.631], [6.979, 1.038, 6.923], [7.304, 10.127, 7.744], [4.833, 1.71, 11.833], [5.319, 5.971, 10.331], [7.181, 8.544, 17.28], [4.506, 4.257, 7.877], [0.11, 7.644, 7.862], [5.345, 5.358, 8.791], [9.546, 9.973, 14.243], [3.329, 9.028, 8.19], [9.567, 7.525, 5.482], [6.842, 2.643, 7.259], [6.669, 5.498, 11.101], [9.049, 6.946, 14.126], [1.471, 9.165, 13.798], [0.485, 9.706, 14.994], [3.403, 2.462, 11.35], [3.486, 7.46, 14.292], [2.425, 6.558, 12.177], [1.247, 6.155, 11.133], [3.203, 4.71, 14.047], [5.25, 0.209, 11.265], [10.318, 3.607, 24.537], [3.298, 9.096, 19.261], [6.744, 7.738, 20.656], [10.316, 10.297, 23.012], [5.066, 9.179, 22.725], [6.786, 5.231, 20.847], [5.048, 6.588, 20.396], [5.066, 6.457, 22.526], [5.067, 3.927, 22.716], [6.814, 3.608, 24.535], [6.988, 3.893, 16.869], [8.566, 9.182, 22.719], [5.006, 1.422, 20.272], [6.816, 5.046, 23.006], [10.318, 6.413, 24.477], [10.314, 1.164, 24.489], [3.094, 3.033, 16.767], [1.565, 9.177, 22.72], [10.292, 5.602, 20.817], [3.416, 5.195, 20.868], [1.565, 7.705, 24.109], [6.74, 2.544, 20.592], [1.627, 6.958, 16.928], [8.567, 3.932, 22.723], [8.414, 5.356, 18.809], [1.622, 4.669, 19.091], [6.075, 6.389, 15.315], [6.879, 9.149, 19.16], [5.074, 1.206, 22.528], [8.566, 6.459, 22.523], [3.313, 8.853, 24.539], [6.838, 0.041, 20.811], [1.394, 7.661, 18.931], [0.021, 2.598, 20.057], [3.478, 4.059, 18.458], [1.566, 2.458, 24.114], [8.44, 6.558, 20.439], [5.065, 7.706, 24.112], [5.13, 5.276, 18.81], [8.856, 8.2, 19.424], [10.318, 5.044, 23.006], [3.317, 6.41, 24.481], [1.57, 6.454, 22.523], [10.314, 8.854, 24.536], [3.316, 10.291, 23.011], [8.532, 1.431, 20.338], [6.815, 6.414, 24.48], [6.816, 8.855, 24.538], [8.567, 1.212, 22.528], [1.544, 1.35, 20.441], [1.568, 3.925, 22.719], [4.922, 10.489, 18.797], [3.317, 3.604, 24.536], [3.317, 5.043, 23.006], [8.565, 7.709, 24.108], [5.068, 2.46, 24.11], [3.319, 1.162, 24.48], [6.744, 3.973, 19.069], [1.562, 1.205, 22.531], [3.269, 7.682, 20.681], [3.344, 0.023, 20.907], [6.816, 10.297, 23.013], [10.169, 4.126, 18.554], [10.268, 0.111, 20.801], [0.31, 8.544, 16.163], [8.566, 2.459, 24.115], [5.041, 8.014, 18.871], [1.85, 0.171, 18.805], [6.82, 1.165, 24.488], [3.729, 9.966, 14.838], [10.253, 2.972, 16.951], [1.723, 6.25, 20.416], [0.098, 5.775, 17.278], [1.075, 0.521, 15.764], [8.284, 0.29, 18.632], [3.171, 5.76, 17.049], [6.966, 7.228, 13.155], [8.436, 2.826, 18.795], [3.44, 0.759, 16.745], [2.996, 8.739, 17.242], [10.308, 9.566, 18.336], [5.171, 8.212, 16.239], [8.332, 6.4, 16.456], [10.156, 1.88, 13.555], [3.158, 2.496, 19.986], [1.184, 6.319, 14.525], [5.18, 2.7, 18.597], [1.007, 3.046, 14.979], [10.486, 5.862, 12.128], [8.08, 1.944, 16.591], [5.261, 4.297, 15.261]]}, "structure_after_r2SCAN": {"cell_angstrom": [10.5, 10.5, 30.0], "elements": "O O O O O O Si Si O Si Si O Si Si O O O Si O O O O O Si O Si O O O O O O Si O O Si Si Si O Si O O O O Si O O O Si O O Si Si Si O Si O O O Si O Si O O O Si O O O Si O O O Hf O Hf O O Hf O O O O O Hf Hf O O O O O O Hf O Hf O O O O Hf O O O O O O Hf Hf Hf Hf O O Hf O O O Hf Hf O O O Hf O O O Hf Hf Hf O Hf O O O Hf Hf O O Hf O O O O O Hf O O O O Sr O Nd O Nd Nd Sr O O O O Nd O Nd Nd", "tags": "0100101101011100000011111000011001011101100101010000111000100011111111112112211222121222121121121111222111121211222221222121222221211211121121111111111111111111111", "positions_angstrom": [[6.141, 8.973, 7.756], [8.241, 3.505, 11.219], [9.391, 1.949, 9.516], [10.166, 5.298, 6.71], [0.958, 7.495, 10.158], [6.963, 2.756, 8.868], [8.363, 3.204, 9.64], [2.563, 6.156, 13.596], [1.742, 6.793, 5.938], [4.61, 9.197, 10.991], [8.683, 5.002, 7.316], [8.837, 0.305, 11.623], [6.835, 3.979, 11.88], [6.035, 0.462, 14.134], [5.403, 3.307, 6.911], [3.148, 7.397, 8.115], [1.824, 9.548, 8.439], [3.17, 6.574, 6.71], [3.683, 3.306, 8.888], [4.172, 9.455, 9.505], [6.116, 9.398, 13.762], [5.848, 2.824, 11.304], [9.824, 4.539, 14.315], [3.174, 3.822, 10.388], [5.274, 7.596, 10.815], [0.199, 6.823, 6.46], [8.494, 9.266, 7.032], [4.538, 7.1, 5.982], [6.724, 8.22, 5.461], [1.745, 4.681, 10.339], [4.944, 1.519, 13.391], [7.877, 6.436, 7.095], [0.592, 8.653, 9.026], [4.142, 5.019, 10.955], [10.077, 9.801, 9.509], [9.029, 0.418, 10.026], [2.987, 8.996, 13.626], [9.033, 0.793, 13.183], [7.638, 0.006, 9.27], [10.128, 5.92, 13.61], [5.835, 0.764, 15.721], [3.407, 5.007, 6.962], [8.854, 4.558, 8.889], [3.463, 9.078, 12.085], [5.357, 8.448, 6.399], [6.637, 4.28, 13.408], [4.016, 9.436, 6.741], [7.535, 1.176, 13.803], [8.147, 7.855, 6.25], [7.968, 3.675, 6.631], [6.979, 1.038, 6.923], [7.304, 10.127, 7.744], [4.794, 1.711, 11.778], [5.296, 5.956, 10.332], [7.166, 8.453, 16.966], [4.506, 4.257, 7.877], [0.11, 7.644, 7.862], [5.345, 5.358, 8.791], [9.481, 10.06, 14.182], [3.329, 9.028, 8.19], [9.567, 7.525, 5.482], [6.842, 2.643, 7.259], [6.636, 5.467, 11.103], [9.023, 7.011, 13.903], [1.388, 9.178, 13.624], [0.455, 9.769, 14.836], [3.357, 2.45, 11.319], [3.404, 7.459, 14.171], [2.396, 6.561, 12.05], [1.222, 6.127, 11.031], [3.065, 4.682, 13.885], [5.241, 0.211, 11.243], [10.212, 3.469, 24.153], [3.196, 8.978, 18.908], [6.642, 7.612, 20.311], [10.211, 10.16, 22.628], [4.961, 9.041, 22.34], [6.674, 5.108, 20.482], [4.951, 6.483, 20.017], [4.96, 6.319, 22.141], [4.962, 3.79, 22.331], [6.709, 3.47, 24.15], [6.843, 3.768, 16.57], [8.461, 9.045, 22.335], [4.897, 1.295, 19.922], [6.711, 4.908, 22.621], [10.213, 6.276, 24.093], [10.209, 1.026, 24.104], [2.998, 2.976, 16.437], [1.46, 9.04, 22.336], [10.179, 5.47, 20.42], [3.323, 5.073, 20.462], [1.46, 7.567, 23.724], [6.627, 2.413, 20.245], [1.552, 6.928, 16.607], [8.462, 3.794, 22.339], [8.269, 5.265, 18.443], [1.502, 4.517, 18.785], [5.949, 6.43, 15.076], [6.82, 9.028, 18.83], [4.968, 1.068, 22.144], [8.461, 6.322, 22.138], [3.208, 8.716, 24.155], [6.738, -0.08, 20.434], [1.301, 7.629, 18.634], [-0.103, 2.478, 19.744], [3.363, 3.972, 18.17], [1.461, 2.32, 23.729], [8.328, 6.435, 20.079], [4.96, 7.569, 23.727], [5.034, 5.179, 18.426], [8.766, 8.105, 19.15], [10.213, 4.906, 22.621], [3.211, 6.273, 24.097], [1.465, 6.317, 22.139], [10.209, 8.717, 24.152], [3.211, 10.154, 22.626], [8.44, 1.338, 19.984], [6.71, 6.276, 24.096], [6.711, 8.718, 24.153], [8.462, 1.074, 22.144], [1.44, 1.247, 20.075], [1.463, 3.787, 22.335], [4.787, 10.4, 18.422], [3.212, 3.467, 24.152], [3.212, 4.906, 22.622], [8.46, 7.572, 23.723], [4.962, 2.322, 23.726], [3.213, 1.025, 24.096], [6.616, 3.853, 18.731], [1.457, 1.067, 22.146], [3.186, 7.551, 20.318], [3.236, -0.107, 20.54], [6.711, 10.16, 22.628], [10.048, 4.067, 18.263], [10.178, -0.026, 20.425], [0.261, 8.609, 15.982], [8.461, 2.322, 23.73], [4.972, 7.937, 18.516], [1.761, 0.086, 18.434], [6.715, 1.027, 24.104], [3.707, 9.965, 14.646], [10.134, 2.907, 16.67], [1.618, 6.143, 20.043], [0.024, 5.755, 17.046], [1.128, 0.594, 15.496], [8.226, 0.219, 18.26], [3.04, 5.665, 16.783], [6.934, 7.259, 12.979], [8.334, 2.758, 18.496], [3.393, 0.734, 16.541], [2.935, 8.641, 16.902], [10.215, 9.456, 18.118], [5.133, 8.293, 15.965], [8.23, 6.278, 16.156], [10.092, 1.938, 13.38], [3.048, 2.382, 19.672], [1.115, 6.378, 14.368], [5.036, 2.591, 18.27], [0.952, 3.042, 14.829], [10.456, 5.804, 11.988], [7.979, 1.855, 16.346], [5.099, 4.384, 15.139]]}, "notes_on_the_results": {"known_limit": "Where our DFT code holds a lanthanide's 4f shell in the core, it uses pslibrary's PAW files with an added f projector. That projector was set by agreement with VASP, so a repeat in VASP isn't wholly independent. "}, "run_times": ["melt and quench of 2 cells with the learned potential PET-MAD, 64 runs (163 atoms): 2,033 to 6,012 s each on 4 vCPUs (AMD EPYC, Intel Xeon).", "r²SCAN relaxation in our DFT code, 127 runs (163 atoms): 137 to 803 s each on 16 vCPUs (AMD EPYC, Intel Xeon).", "HSE06 single point in our DFT code, 4 runs (163 atoms): 498 to 912 s each on 16 vCPUs (AMD EPYC, Intel Xeon)."]}